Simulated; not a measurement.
{"formula": "Ba2BiAlS5", "space_group": "Pnma", "property": "electric field gradients and quadrupole couplings", "method": {"name": "r²SCAN+rVV10", "program": "dft", "known_error": "In our tests on 74 crystals, 83 quadrupole couplings of various elements lay typically 10% from the measured ones, and within 25% four times in five, though small ones can be far off."}, "notes": ["The gradients are for atoms at rest. Vzz is the tensor's principal value of largest size. A coupling is the size of eQVzz/h, for the isotope's tabulated quadrupole moment Q (Stone, IAEA, INDC(NDS)-0833, 2021, and for Bi arXiv:2503.19488). A site's number counts its element's sites in the structure's order. The gradients are calculated with harder PAW data than usual, which can change the gradients at elements other than Bi by about a tenth.", "Spin–orbit coupling is left out, which can move the gradients at and beside Bi. In our tests it moved some heavy elements' by next to nothing, and Bi's in Bi₂Se₃ by over half.", "The remaining notes are on the crystal's structure and ground state.", "Without spin–orbit coupling, the gap in r²SCAN+rVV10 of a compound of Pb, Bi or Po can be far wider than the real one, as it is in PbTe and Bi₂Te₃.", "With spin–orbit coupling a gap in r²SCAN+rVV10 is usually too narrow, so it needn't be nearer the real one than the gap without."], "caution": "Some of these results are doubtful; see the notes after them.", "structure": {"cell": {"a": 12.151, "b": 8.916, "c": 8.901}, "sites": [["Ba", "8d", 0.1774, 0.0094, 0.114], ["Bi", "4c", 0.4842, 0.25, 0.9595], ["Al", "4c", 0.4054, 0.25, 0.3246], ["S", "4c", 0.0046, 0.25, 0.9695], ["S", "4c", 0.2265, 0.25, 0.3781], ["S", "4c", 0.2859, 0.25, 0.869], ["S", "8d", 0.0549, 0.5506, 0.6768]], "relaxed_in": "r²SCAN+rVV10", "starting_structure": "a guess, made by putting other elements into another crystal's structure, and relaxing or resizing it with learned potentials"}, "values": {"sites": {"Ba": {"Vzz_1e21_V_per_m2": 2.64, "asymmetry": 0.95, "isotope": "137Ba", "quadrupole_coupling_size_MHz": 15.1, "highest_NQR_line_MHz": 8.59}, "Bi": {"Vzz_1e21_V_per_m2": -46.1, "asymmetry": 0.43, "Vzz_axis": "along a", "isotope": "209Bi", "quadrupole_coupling_size_MHz": 470, "highest_NQR_line_MHz": 77.2}, "Al": {"Vzz_1e21_V_per_m2": -1.43, "asymmetry": 0.96, "isotope": "27Al", "quadrupole_coupling_size_MHz": 5.08, "highest_NQR_line_MHz": 1.35}, "S1": {"Vzz_1e21_V_per_m2": 3.62, "asymmetry": 0.16, "isotope": "33S", "quadrupole_coupling_size_MHz": 6.07, "highest_NQR_line_MHz": 3.05}, "S2": {"Vzz_1e21_V_per_m2": 4.26, "asymmetry": 0.03, "isotope": "33S", "quadrupole_coupling_size_MHz": 7.15, "highest_NQR_line_MHz": 3.57}, "S3": {"Vzz_1e21_V_per_m2": 11.1, "asymmetry": 0.07, "isotope": "33S", "quadrupole_coupling_size_MHz": 18.7, "highest_NQR_line_MHz": 9.36}, "S4": {"Vzz_1e21_V_per_m2": -7.73, "asymmetry": 0.65, "isotope": "33S", "quadrupole_coupling_size_MHz": 13.0, "highest_NQR_line_MHz": 6.92}}}, "ground_state": {"method": "r²SCAN+rVV10", "program": "dft", "energy_above_hull_meV_per_atom": 0, "magnetic_order": "none"}, "notes_on_the_results": {"notes": ["By Löwdin's projections, Bi's p orbital along the axis of Vzz holds 0.80 electrons, and the two across it 0.68 each on average. These counts move charge from anions to cations, so they compare only between sites with like neighbours, and to about 0.03 electron. In our tests an imbalance of under 0.2 electron followed the gradient poorly.", "Where the asymmetry is near 1, Vzz's sign and axis say little.", "The remaining notes are on the crystal's structure and ground state.", "The ground state's band edges weren't searched for again with spin–orbit coupling, so its gap with that may be too wide."]}, "run_times": {"this_property": ["r²SCAN+rVV10 single point with electric field gradients (36 atoms, 36 k-points, 800 eV cutoff): 69 s on 16 vCPUs (AMD EPYC).", "r²SCAN+rVV10 single point (36 atoms, 36 k-points): 34 s on 16 vCPUs (AMD EPYC).", "Together these used 27 vCPU-minutes."]}}